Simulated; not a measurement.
{"material": "Sb(0001) on VC(110) (rock salt structure)", "family": "metal films on conducting carbides and nitrides", "design": {"metal": "Sb(0001)", "substrate": "VC(110)"}, "interface": "Sb(0001) on VC(110) (rock salt structure)", "metal_structure": "α-arsenic", "model": "A clean film on a clean face, at 0 K. It is strained to a common cell with at least six of its atoms to a layer, and never to a smaller one or a multiple of that, even where the two lattices match, so it usually meets the face at many different sites. The work of adhesion is the work to part them, or twice the metal's surface energy if that is less. The contact angle follows from it by the Young–Dupré equation.", "method": "r²SCAN+rVV10 with PAW at 450 eV, in the DFT code. The learned potential PET-MAD searched for the face's reconstruction and the film's placing, and DFT relaxed the lowest that it found, with the ceramic's lower half held and the film's outer layers rigid. There is no dipole correction. The ceramic's surface energy is that of the lowest reconstruction that PET-MAD found in short searches of the face's smallest cell and of larger ones, by r²SCAN+rVV10, with its own PAW datasets and a smooth cutoff centred on 390 eV. It was relaxed on the slab's top, and the underside's share was taken off, so that the value is for a slab with it on both faces. A longer search might lower it. Each material's crystal, the ceramic's surface energy, the metal's and an insulator's band edges were calculated once beforehand, and aren't among this design's timed runs. The crystals and edges are from the DFT code, and a surface energy whose method isn't given above is from the DFT code.", "check_against_measurements": {"summary": "The work of adhesion was compared with published wetting, mostly read at second hand (Samsonov 1980, Xiao 1996, Nicholas 1998, Frage 2002, and others). Nearly all is of liquid drops, whose works were divided by 0.78, the median ratio of the liquids' measured tensions to the calculated surface energies. Only six pairs on these crystals were scored, too few for a verdict. Changes between Ag, Cu, Co and Ni on TiN were 0.89 J/m² off, against 1.68 for predicting none. The one change of substrate was 2.7 J/m² off, against a single doubtful angle for Co on ZrN, so the least change is supported only for a change of metal. On TiN and TiC, Ag, Cu, Co and Sn came out 0.5 to 1.2 J/m² too high. Pairs that reacted in the laboratory or were disputed were left out, though some are allowed here, such as Co on TiC. The angle was not scored, and the height is unchecked. Those six are all on the rock salt structure. Two that were found later, Cu on Mo₂C and Ag on Ti₂SnC, were missed by 0.1 and 0.2 J/m². The second was calculated to wet fully, so its value is just twice silver's surface energy. The other structures are unchecked, as are films of Sb, Bi and compounds.", "properties": {"work of adhesion": {"bar": "missed, with an error in a change of 1.30 J/m² where at most 0.45 was allowed, on 4 independent changes where 8 were needed", "least_change_taken_as_resolved": "1.5 J/m²"}}}, "caution": "Some of these results are doubtful; see the notes after them.", "work_of_adhesion_J_per_m2": null, "work_to_part_J_per_m2": null, "work_to_part_before_sides_relax_J_per_m2": null, "work_to_part_by_PET_MAD_J_per_m2": null, "given_back_as_sides_relax_J_per_m2": null, "contact_angle_degrees": null, "metal_surface_energy_J_per_m2": 0.3, "ceramic_surface_energy_mean_of_both_faces_J_per_m2": 3.3, "first_layer_above_highest_ceramic_atom_angstrom": 2.07, "first_layer_to_nearest_ceramic_atom": {"Sb–C": {"least_angstrom": 2.22, "mean_angstrom": 2.63, "film_atoms": 8, "film_atoms_near_the_least": 4, "near_means_within_angstrom": 0.35}, "Sb–V": {"least_angstrom": 2.61, "mean_angstrom": 2.76, "film_atoms": 8, "film_atoms_near_the_least": 8, "near_means_within_angstrom": 0.35}}, "in_the_top_angstrom_of_a_cell_of_the_bare_face": "1 C and 1 V, for the reconstruction under the film", "area_angstrom2": 133.2, "film_principal_strains": [0.0462, -0.0189], "angle_as_laid_between_film_shortest_in_plane_bond_and_face_shortest_repeat_degrees": 13.3, "k_mesh": [3, 2, 1], "crystals": ["Sb is indexed in R-3m, with a = 4.328 Å, c = 11.344 Å, as DFT relaxed it. It started from the Crystallography Open Database's entry 9009655, which PET-MAD relaxed first."], "structure_relaxed_by_PET_MAD": {"cell_angstrom": [[2.926, 8.277, 0.0], [-14.631, 4.138, 0.0], [0.0, 0.0, 29.645]], "elements": ["C", "C", "C", "C", "C", "C", "C", "C", "C", "C", "C", "V", "V", "V", "V", "V", "V", "V", "V", "V", "V", "V", "C", "C", "C", "C", "C", "C", "C", "C", "C", "C", "C", "V", "V", "V", "V", "V", "V", "V", "V", "V", "V", "V", "C", "C", "C", "C", "C", "C", "C", "C", "C", "C", "C", "V", "V", "V", "V", "V", "V", "V", "V", "V", "V", "V", "C", "C", "C", "C", "C", "C", "C", "C", "C", "C", "C", "V", "V", "V", "V", "V", "V", "V", "V", "V", "V", "V", "C", "C", "C", "C", "C", "C", "C", "C", "C", "C", "C", "V", "V", "V", "V", "V", "V", "V", "V", "V", "V", "V", "C", "C", "C", "C", "C", "C", "C", "C", "C", "C", "C", "V", "V", "V", "V", "V", "V", "V", "V", "V", "V", "V", "Sb", "Sb", "Sb", "Sb", "Sb", "Sb", "Sb", "Sb", "Sb", "Sb", "Sb", "Sb", "Sb", "Sb", "Sb", "Sb", "Sb", "Sb", "Sb", "Sb", "Sb", "Sb", "Sb", "Sb", "Sb", "Sb", "Sb", "Sb", "Sb", "Sb", "Sb", "Sb", "Sb", "Sb", "Sb", "Sb", "Sb", "Sb", "Sb", "Sb", "Sb", "Sb", "Sb", "Sb", "Sb", "Sb", "Sb", "Sb"], "positions_angstrom": [[-11.703, 6.21, 5.5], [-11.703, 10.349, 5.5], [-8.777, 6.21, 5.5], [-8.777, 10.349, 5.5], [-5.851, 6.21, 5.5], [-5.851, 10.349, 5.5], [-2.925, 6.21, 5.5], [-5.851, 2.072, 5.5], [0.002, 2.072, 5.5], [0.002, 6.21, 5.5], [-2.925, 2.072, 5.5], [-11.704, 4.139, 5.727], [-11.704, 8.277, 5.727], [-8.777, 4.139, 5.727], [-8.777, 8.277, 5.727], [-5.851, 4.139, 5.727], [-5.851, 8.277, 5.727], [-2.925, 4.139, 5.727], [-2.925, 8.277, 5.727], [-14.63, 4.139, 5.727], [0.001, 4.139, 5.727], [0.001, 8.277, 5.727], [-10.241, 4.14, 6.979], [-10.241, 8.278, 6.979], [-7.315, 4.14, 6.979], [-7.315, 8.278, 6.979], [-4.389, 4.14, 6.979], [-4.389, 8.278, 6.979], [-1.462, 4.14, 6.979], [-1.462, 8.278, 6.979], [-13.167, 4.14, 6.979], [-13.167, 8.278, 6.979], [1.464, 8.278, 6.979], [-10.24, 6.209, 6.954], [-10.24, 10.347, 6.954], [-7.314, 6.209, 6.954], [-7.314, 10.347, 6.954], [-4.388, 6.209, 6.954], [-7.314, 2.07, 6.954], [-1.462, 6.209, 6.954], [-4.388, 2.07, 6.954], [-13.167, 6.209, 6.954], [1.464, 6.209, 6.954], [-1.462, 2.07, 6.954], [-11.705, 6.207, 8.469], [-11.705, 10.346, 8.469], [-8.779, 6.207, 8.469], [-8.779, 10.346, 8.469], [-5.852, 6.207, 8.469], [-5.852, 10.346, 8.469], [-2.926, 6.207, 8.469], [-5.852, 2.069, 8.469], [-0.0, 2.069, 8.469], [-0.0, 6.207, 8.469], [-2.926, 2.069, 8.469], [-11.705, 4.138, 8.469], [-11.705, 8.277, 8.469], [-8.779, 4.138, 8.469], [-8.779, 8.277, 8.469], [-5.852, 4.138, 8.469], [-5.852, 8.277, 8.469], [-2.926, 4.138, 8.469], [-2.926, 8.277, 8.469], [0.0, 0.0, 8.469], [-0.0, 4.138, 8.469], [-0.0, 8.277, 8.469], [-10.243, 4.139, 9.918], [-10.246, 8.276, 9.928], [-7.318, 4.146, 9.909], [-7.309, 8.279, 9.93], [-4.378, 4.142, 9.936], [-4.398, 8.279, 9.93], [-1.472, 4.134, 9.925], [-1.456, 8.273, 9.925], [-13.165, 4.13, 9.92], [1.475, 4.129, 9.928], [1.455, 8.27, 9.937], [-10.244, 6.222, 9.919], [-10.245, 10.329, 9.901], [-7.311, 6.231, 9.904], [-7.317, 10.334, 9.923], [-4.39, 6.208, 9.935], [-7.318, 2.079, 9.927], [-1.462, 6.206, 9.952], [-4.39, 2.076, 9.916], [-13.173, 6.194, 9.93], [1.457, 6.206, 9.921], [-1.459, 2.051, 9.908], [-11.715, 6.197, 11.429], [-11.724, 10.332, 11.432], [-8.778, 6.213, 11.413], [-8.77, 10.344, 11.419], [-5.83, 6.218, 11.444], [-5.855, 10.354, 11.42], [-2.925, 6.197, 11.442], [-5.852, 2.085, 11.391], [0.005, 2.046, 11.413], [0.004, 6.204, 11.431], [-2.923, 2.06, 11.433], [-11.686, 4.122, 11.456], [-11.721, 8.278, 11.543], [-8.797, 4.158, 11.446], [-8.773, 8.277, 11.493], [-5.857, 4.162, 11.423], [-5.826, 8.282, 11.542], [-2.898, 4.124, 11.493], [-2.93, 8.277, 11.358], [-14.62, 4.116, 11.439], [0.003, 4.125, 11.349], [-0.04, 8.28, 11.508], [-10.233, 4.147, 12.884], [-10.249, 8.254, 12.888], [-7.309, 4.168, 12.877], [-7.308, 8.312, 12.908], [-4.403, 4.133, 12.921], [-4.366, 8.265, 12.937], [-1.427, 4.057, 12.939], [-1.501, 8.281, 12.952], [-13.168, 4.107, 12.917], [-13.186, 8.23, 12.95], [1.445, 8.232, 12.925], [-10.258, 6.208, 12.684], [-10.234, 10.376, 12.654], [-7.308, 6.175, 12.66], [-7.288, 10.365, 12.705], [-4.336, 6.212, 12.755], [-7.31, 2.166, 12.684], [-1.471, 6.207, 12.748], [-4.426, 2.075, 12.667], [-13.161, 6.131, 12.712], [1.433, 6.227, 12.713], [-1.447, 2.081, 12.662], [-12.891, 13.101, 15.062], [-24.584, 14.076, 15.229], [-20.463, 15.047, 15.141], [-17.626, 12.976, 14.602], [-14.557, 8.722, 14.606], [-23.213, 18.207, 15.139], [-21.758, 10.988, 15.211], [-16.04, 16.142, 15.073], [-12.557, 10.523, 16.348], [-24.221, 11.63, 16.67], [-19.971, 12.683, 16.727], [-17.249, 10.142, 15.393], [-10.936, 14.784, 16.683], [-22.826, 15.835, 16.735], [-18.474, 16.742, 16.619], [-15.264, 13.687, 16.653], [-13.536, 15.327, 18.854], [-10.61, 12.223, 18.854], [-20.852, 17.396, 18.854], [-17.926, 14.292, 18.854], [-15.0, 11.188, 18.854], [-12.073, 8.085, 18.854], [-22.315, 13.258, 18.854], [-19.389, 10.154, 18.854], [-13.049, 12.913, 20.364], [-24.754, 13.947, 20.364], [-20.364, 14.982, 20.364], [-17.438, 11.878, 20.364], [-14.512, 8.774, 20.364], [-23.29, 18.086, 20.364], [-21.827, 10.844, 20.364], [-15.975, 16.016, 20.364], [-12.561, 10.499, 22.635], [-24.266, 11.533, 22.635], [-19.877, 12.568, 22.635], [-16.95, 9.464, 22.635], [-11.098, 14.637, 22.635], [-22.803, 15.672, 22.635], [-18.414, 16.706, 22.635], [-15.487, 13.602, 22.635], [-13.536, 15.327, 24.145], [-10.61, 12.223, 24.145], [-20.852, 17.396, 24.145], [-17.926, 14.292, 24.145], [-15.0, 11.188, 24.145], [-12.073, 8.085, 24.145], [-22.315, 13.258, 24.145], [-19.389, 10.154, 24.145]]}, "structure_relaxed_by_DFT": {"cell_angstrom": [[2.926, 8.277, 0.0], [-14.631, 4.138, 0.0], [0.0, 0.0, 29.645]], "elements": ["C", "C", "C", "C", "C", "C", "C", "C", "C", "C", "C", "V", "V", "V", "V", "V", "V", "V", "V", "V", "V", "V", "C", "C", "C", "C", "C", "C", "C", "C", "C", "C", "C", "V", "V", "V", "V", "V", "V", "V", "V", "V", "V", "V", "C", "C", "C", "C", "C", "C", "C", "C", "C", "C", "C", "V", "V", "V", "V", "V", "V", "V", "V", "V", "V", "V", "C", "C", "C", "C", "C", "C", "C", "C", "C", "C", "C", "V", "V", "V", "V", "V", "V", "V", "V", "V", "V", "V", "C", "C", "C", "C", "C", "C", "C", "C", "C", "C", "C", "V", "V", "V", "V", "V", "V", "V", "V", "V", "V", "V", "C", "C", "C", "C", "C", "C", "C", "C", "C", "C", "C", "V", "V", "V", "V", "V", "V", "V", "V", "V", "V", "V", "Sb", "Sb", "Sb", "Sb", "Sb", "Sb", "Sb", "Sb", "Sb", "Sb", "Sb", "Sb", "Sb", "Sb", "Sb", "Sb", "Sb", "Sb", "Sb", "Sb", "Sb", "Sb", "Sb", "Sb", "Sb", "Sb", "Sb", "Sb", "Sb", "Sb", "Sb", "Sb", "Sb", "Sb", "Sb", "Sb", "Sb", "Sb", "Sb", "Sb", "Sb", "Sb", "Sb", "Sb", "Sb", "Sb", "Sb", "Sb"], "positions_angstrom": [[-11.703, 6.21, 5.5], [-11.703, 10.349, 5.5], [-8.777, 6.21, 5.5], [-8.777, 10.349, 5.5], [-5.851, 6.21, 5.5], [-5.851, 10.349, 5.5], [-2.925, 6.21, 5.5], [-5.851, 2.072, 5.5], [0.002, 2.072, 5.5], [0.002, 6.21, 5.5], [-2.925, 2.072, 5.5], [-11.704, 4.139, 5.727], [-11.704, 8.277, 5.727], [-8.777, 4.139, 5.727], [-8.777, 8.277, 5.727], [-5.851, 4.139, 5.727], [-5.851, 8.277, 5.727], [-2.925, 4.139, 5.727], [-2.925, 8.277, 5.727], [-14.63, 4.139, 5.727], [0.001, 4.139, 5.727], [0.001, 8.277, 5.727], [-10.241, 4.14, 6.979], [-10.241, 8.278, 6.979], [-7.315, 4.14, 6.979], [-7.315, 8.278, 6.979], [-4.389, 4.14, 6.979], [-4.389, 8.278, 6.979], [-1.462, 4.14, 6.979], [-1.462, 8.278, 6.979], [-13.167, 4.14, 6.979], [-13.167, 8.278, 6.979], [1.464, 8.278, 6.979], [-10.24, 6.209, 6.954], [-10.24, 10.347, 6.954], [-7.314, 6.209, 6.954], [-7.314, 10.347, 6.954], [-4.388, 6.209, 6.954], [-7.314, 2.07, 6.954], [-1.462, 6.209, 6.954], [-4.388, 2.07, 6.954], [-13.167, 6.209, 6.954], [1.464, 6.209, 6.954], [-1.462, 2.07, 6.954], [-11.705, 6.207, 8.469], [-11.705, 10.346, 8.469], [-8.779, 6.207, 8.469], [-8.779, 10.346, 8.469], [-5.852, 6.207, 8.469], [-5.852, 10.346, 8.469], [-2.926, 6.207, 8.469], [-5.852, 2.069, 8.469], [0.0, 2.069, 8.469], [0.0, 6.207, 8.469], [-2.926, 2.069, 8.469], [-11.705, 4.138, 8.469], [-11.705, 8.277, 8.469], [-8.779, 4.138, 8.469], [-8.779, 8.277, 8.469], [-5.852, 4.138, 8.469], [-5.852, 8.277, 8.469], [-2.926, 4.138, 8.469], [-2.926, 8.277, 8.469], [0.0, 0.0, 8.469], [0.0, 4.138, 8.469], [0.0, 8.277, 8.469], [-10.243, 4.141, 9.913], [-10.245, 8.277, 9.918], [-7.317, 4.143, 9.903], [-7.313, 8.284, 9.915], [-4.385, 4.145, 9.915], [-4.394, 8.283, 9.92], [-1.464, 4.14, 9.906], [-1.461, 8.276, 9.916], [-13.167, 4.137, 9.908], [1.468, 4.132, 9.917], [1.457, 8.274, 9.92], [-10.244, 6.202, 9.924], [-10.246, 10.343, 9.903], [-7.313, 6.219, 9.903], [-7.315, 10.349, 9.931], [-4.386, 6.211, 9.933], [-7.318, 2.072, 9.927], [-1.464, 6.211, 9.934], [-4.388, 2.078, 9.919], [-13.169, 6.204, 9.932], [1.46, 6.206, 9.927], [-1.465, 2.062, 9.915], [-11.71, 6.202, 11.416], [-11.72, 10.341, 11.407], [-8.776, 6.22, 11.399], [-8.773, 10.344, 11.403], [-5.847, 6.221, 11.412], [-5.862, 10.362, 11.412], [-2.929, 6.205, 11.416], [-5.847, 2.086, 11.392], [-0.005, 2.053, 11.403], [0.01, 6.204, 11.414], [-2.92, 2.066, 11.412], [-11.688, 4.113, 11.416], [-11.716, 8.301, 11.463], [-8.789, 4.182, 11.406], [-8.77, 8.272, 11.437], [-5.85, 4.16, 11.404], [-5.818, 8.277, 11.473], [-2.909, 4.132, 11.426], [-2.934, 8.275, 11.355], [-14.624, 4.122, 11.412], [0.0, 4.115, 11.338], [-0.033, 8.285, 11.474], [-10.236, 4.155, 12.882], [-10.25, 8.248, 12.864], [-7.31, 4.167, 12.879], [-7.315, 8.334, 12.895], [-4.415, 4.174, 12.878], [-4.374, 8.268, 12.894], [-1.46, 4.086, 12.907], [-1.478, 8.281, 12.929], [-13.177, 4.126, 12.91], [-13.175, 8.233, 12.927], [1.447, 8.22, 12.878], [-10.257, 6.218, 12.679], [-10.232, 10.359, 12.647], [-7.303, 6.209, 12.653], [-7.296, 10.351, 12.699], [-4.357, 6.196, 12.711], [-7.315, 2.162, 12.682], [-1.467, 6.158, 12.711], [-4.411, 2.092, 12.674], [-13.16, 6.142, 12.696], [1.443, 6.234, 12.701], [-1.454, 2.066, 12.674], [-12.922, 13.244, 15.108], [-24.541, 14.115, 15.208], [-20.425, 15.049, 15.114], [-17.566, 13.065, 14.573], [-14.582, 8.722, 14.57], [-23.285, 18.235, 15.106], [-21.741, 10.914, 15.221], [-15.929, 16.003, 15.062], [-12.512, 10.629, 16.183], [-24.248, 11.633, 16.596], [-19.974, 12.665, 16.653], [-17.37, 10.21, 15.264], [-10.984, 14.746, 16.787], [-22.782, 15.883, 16.666], [-18.378, 16.685, 16.572], [-15.305, 13.625, 16.728], [-13.513, 15.327, 18.76], [-10.586, 12.223, 18.76], [-20.828, 17.396, 18.76], [-17.902, 14.292, 18.76], [-14.976, 11.188, 18.76], [-12.05, 8.085, 18.76], [-22.291, 13.258, 18.76], [-19.365, 10.154, 18.76], [-13.025, 12.913, 20.271], [-24.73, 13.947, 20.271], [-20.34, 14.982, 20.271], [-17.414, 11.878, 20.271], [-14.488, 8.774, 20.271], [-23.267, 18.086, 20.271], [-21.804, 10.844, 20.271], [-15.951, 16.016, 20.271], [-12.537, 10.499, 22.542], [-24.242, 11.533, 22.542], [-19.853, 12.568, 22.542], [-16.927, 9.464, 22.542], [-11.074, 14.637, 22.542], [-22.779, 15.672, 22.542], [-18.39, 16.706, 22.542], [-15.464, 13.602, 22.542], [-13.513, 15.327, 24.052], [-10.586, 12.223, 24.052], [-20.828, 17.396, 24.052], [-17.902, 14.292, 24.052], [-14.976, 11.188, 24.052], [-12.05, 8.085, 24.052], [-22.291, 13.258, 24.052], [-19.365, 10.154, 24.052]]}, "notes_on_the_results": {"warnings": ["The film wasn't laid on the reconstruction whose surface energy is given, but on a costlier one. On the lower one its height, its structure and any barrier could differ a good deal."], "why_null": "Values of work_of_adhesion_J_per_m2, work_to_part_J_per_m2, work_to_part_before_sides_relax_J_per_m2, work_to_part_by_PET_MAD_J_per_m2, given_back_as_sides_relax_J_per_m2 and contact_angle_degrees that aren't known to be sound are left out."}, "run_times": ["search of a film's placings with PET-MAD (180 atoms): 127 s on 16 vCPUs (AMD EPYC).", "r²SCAN+rVV10 relaxation of a slab, 5 runs (48 to 180 atoms): 35 to 571 s each on 16 vCPUs (AMD EPYC, Intel Xeon)."]}